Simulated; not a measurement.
{"formula": "NaLiTiS3", "space_group": "P2_1/m", "property": "effective masses", "method": {"name": "r²SCAN without spin–orbit coupling or phonons, as the bare bands' conductivity masses, averaged over each edge's carriers at 300 K", "program": "The DFT code and BoltzTraP2 26.3.1", "known_error": "In our tests against HSE06 with spin–orbit coupling, r²SCAN's mean masses were 8% off for the electrons of 12 semiconductors and 13% off for the holes of nine, which were mostly too light."}, "notes": ["A carrier's mass is the harmonic mean over directions.", "The distance to the next band is the least at one k-point, among the states within 0.1 eV of the edge.", "Coordinates of k are in the reciprocal axes of the conventional cell."], "values": {"electron_mass_mₑ": 1.8, "electron_masses_by_direction_mₑ": {"along b": 0.68, "at 18° from c": 5.7, "at 18° from the normal to the bc plane": 20}, "electron_density_of_states_mass_mₑ": 3.7, "effective_density_of_conduction_states_at_300_K_per_cm3": 1.8e+20, "conduction_bottom_at": "near k = (0.17, 0, −0.17)", "distance_to_the_next_conduction_band_eV": 0.02, "hole_mass_mₑ": 0.87, "hole_masses_by_direction_mₑ": {"along b": 0.55, "at 8° from the normal to the ab plane": 0.77, "at 8° from a": 3.0}, "hole_density_of_states_mass_mₑ": 1.6, "effective_density_of_valence_states_at_300_K_per_cm3": 4.9e+19, "valence_top_at": "near k = (0, 0.12, 0)", "distance_to_the_next_valence_band_eV": 0.21}, "structure": {"cell": {"a": 6.896, "b": 3.554, "c": 9.013, "beta": 89.34}, "sites": [["Na", "2e", 0.075, 0.25, 0.334], ["Li", "2e", 0.7121, 0.25, 0.0143], ["Ti", "2e", 0.3992, 0.25, 0.6861], ["S", "2e", 0.1356, 0.25, 0.834], ["S", "2e", 0.4253, 0.25, 0.1845], ["S", "2e", 0.7059, 0.25, 0.4861]], "relaxed_in": "r²SCAN", "starting_structure": "a calculated one from the Alexandria database"}, "ground_state": {"method": "r²SCAN", "program": "dft", "energy_above_hull_meV_per_atom": 17, "magnetic_order": "none"}, "notes_on_the_results": {"notes": ["The remaining notes are on the crystal's structure and ground state.", "At its size, the gap in r²SCAN is typically 20 to 40% too narrow, by our tests, and can be under half the real one."]}, "run_times": {"this_property": ["r²SCAN single point with band energies, 3 runs (12 atoms, 40 k-points): from 6 s (bands at 27 k-points) to 11 s (bands at 2 k-points) on 4 vCPUs, summing to 24 s.", "r²SCAN single point with band energies, 4 runs (12 atoms, 40 k-points): from 8 s (bands at 253 k-points) to 13 s (bands at 279 k-points) on 16 vCPUs (Intel Xeon), summing to 45 s.", "BoltzTraP2, band interpolation and Boltzmann transport (12 atoms, 5 bands, 589 irreducible k-points): 22 s on 4 vCPUs (AMD EPYC).", "Together these used 15 vCPU-minutes."]}}